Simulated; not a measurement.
{"formula": "IrGaGe2", "space_group": "Cmcm", "property": "relaxed structure and formation energy", "method": {"name": "r²SCAN", "program": "dft", "known_error": "On alloys and other crystals with few anions or none in our tests, it missed measured formation enthalpies by 0.05 eV per atom and volumes by 1.5% on average. Its competing phases and elements may have used any of our builds. Put on one zero, their energies agreed within 0.13 meV per atom in nine of ten, but about one magnetic run in fifty ended in another state."}, "notes": ["A learned potential took the relaxation's first steps, and DFT finished it. No distortion of lower symmetry was looked for, except any that an order of spins or orbitals brings, so the crystal may be unstable against one.", "The values with spin–orbit coupling rest on a further run, with no atom moved. All the others leave it out.", "The hull is built from a list of measured and predicted phases of these elements, in the same method. Most of those were relaxed by a learned potential and then loosely by DFT, which in a few left the potential's cell as it was.", "In our tests the cohesive energies of 22 transition metals missed by 0.4 eV per atom on average, and a compound carries its elements' errors in proportion.", "The states at the Fermi level are averaged over about 0.1 eV.", "The formation energy is relative to fcc Ir, α-Ga and diamond Ge.", "Our list of phases has no other structure of this formula, so none was compared."], "structure": {"cell": {"a": 3.928, "b": 8.562, "c": 7.856}, "sites": [["Ir", "4c", 0, 0.2081, 0.25], ["Ga", "4c", 0, 0.9144, 0.25], ["Ge", "8f", 0, 0.3606, 0.5448]], "relaxed_in": "r²SCAN", "before_relaxation": {"source": "a calculated one from the Alexandria database", "space_group": "Cmcm", "cell": {"a": 3.968, "b": 8.677, "c": 7.917}, "sites": [["Ir", "4c", 0, 0.2102, 0.25], ["Ga", "4c", 0, 0.917, 0.25], ["Ge", "8f", 0, 0.3604, 0.5451]]}}, "values": {"formation_energy_eV_per_atom": -0.19, "energy_above_hull_meV_per_atom": 131, "cohesive_energy_eV_per_atom": 4.62, "band_gap_eV": 0.0, "states_at_fermi_level_per_eV_per_atom": 0.19, "unenhanced_sommerfeld_coefficient_mJ_per_K2_per_mol_of_atoms": 0.45, "density_g_per_cm3": 10.24, "volume_Å3_per_atom": 16.51, "magnetic_order": "none", "formation_energy_with_spin_orbit_eV_per_atom": -0.18, "band_gap_with_spin_orbit_eV": 0.0, "states_at_fermi_level_with_spin_orbit_per_eV_per_atom": 0.19, "dimensions_of_bonding": 3, "is_polar": false, "nearest_neighbours_Å": {"Ge–Ge": 2.49, "Ir–Ga": 2.51}, "neighbours": {"Ir": "3 Ga (1 at 2.51 and 2 at 2.64 Å) and 6 Ge (4 at 2.61 and 2 at 2.66 Å)", "Ga": "3 Ir (1 at 2.51 and 2 at 2.64 Å) and 10 Ge (2 at 2.85, 4 at 3.07 and 4 at 3.19 Å)", "Ge": "3 Ge (1 at 2.49 and 2 at 2.82 Å), 3 Ir (2 at 2.61 and 1 at 2.66 Å) and 5 Ga (1 at 2.85, 2 at 3.07 and 2 at 3.19 Å)"}, "shortest_distances_of_other_pairs_Å": {"Ir–Ir": 3.93, "Ga–Ga": 3.93}, "lowest_mixture_of_other_formulas": [{"formula": "Ir3Ga2Ge5", "space_group": "I4/mmm", "share_of_atoms": 0.658, "formation_energy_eV_per_atom": -0.361, "structure_is_from": "our own calculations"}, {"formula": "Ir4Ga9", "space_group": "I4_1/acd", "share_of_atoms": 0.171, "formation_energy_eV_per_atom": -0.486, "structure_is_by_analogy": true}, {"formula": "Ge", "share_of_atoms": 0.171}], "energy_above_that_mixture_meV_per_atom": 131}, "notes_on_the_results": {"notes": ["No moments survive from a start with parallel spins.", "Its electrons could fill whole bands, but these overlap the next by at least 1.00 eV."]}, "run_times": {"relaxation_and_ground_state": ["The learned potential PET-MAD, first guess at the structure, which DFT may not use (8 atoms): 11 s on 4 vCPUs (AMD EPYC).", "r²SCAN single point, 4 runs (8 atoms): from 9 s (240 k-points, light settings) to 25 s (800 k-points) on 4 vCPUs (AMD EPYC), summing to 62 s.", "r²SCAN relaxation (8 atoms, 320 k-points, 6 steps): 11 s on 16 vCPUs (AMD EPYC).", "r²SCAN single point with band energies (8 atoms, 400 k-points, bands at 292 k-points): 9 s on 16 vCPUs (AMD EPYC).", "r²SCAN single point with density of states (8 atoms, 144 k-points, 1,152-point k-mesh for the density of states): 19 s on 4 vCPUs (AMD EPYC).", "r²SCAN+SOC single point with density of states (8 atoms, 144 k-points, 1,152-point k-mesh for the density of states): 21 s on 16 vCPUs (AMD EPYC).", "Together these used 17 vCPU-minutes."]}}